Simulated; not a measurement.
{"series": "Nb(CH3)3Cl2* → Nb(CH3)2Cl2* + CH3* on NbSi₂(10-12)", "what_changes": "the layer that covers the face", "about": "These values are gathered from the members' own records, and the series may have further members that aren't given here. A pair of members is compared in the methods that have both. The methods disagree on it if two put it in opposite orders, each by more than any stated margin, and it's otherwise too close to tell if one is within that margin. Signs are counted likewise. A percentage is null where the mean size is within the margin. Agreement between methods doesn't show that they're right.", "quantities": [{"quantity": "the top above the free molecule, in eV", "methods_and_checks": ["Plane-wave PAW DFT. rev-vdW-DF2 made the structures and vibrations, from starts that learned potentials proposed, and r²SCAN+rVV10, optB88-vdW and RPBE are single points on those structures. optB88-vdW is close kin to rev-vdW-DF2, so their agreement shows little. RPBE has no dispersion, so it binds large fragments too weakly, to the slab and to each other. A star marks what is adsorbed. Energies are electronic, with no zero-point energy unless they say so. PET-MAD ran with D3 dispersion. A covered cell keeps its whole layer, and no barrier to getting through that is counted. Against 15 barriers of small molecules on Ru, Rh, Ir and NiAl, derived from measurements (three are those of functionals that match molecular beams, one of them RPBE), the mean absolute error was 0.41 eV (46% of the mean size) in rev-vdW-DF2, 0.50 (55%) in r²SCAN+rVV10, 0.35 (39%) in optB88-vdW and 0.16 (18%) in RPBE. On average rev-vdW-DF2 put the 7 from the gas 0.56 eV (77%) too low, the 5 splittings on the surface 0.29 eV (31%) too low and the 3 recombinations 0.28 eV (22%) too high. In rev-vdW-DF2, 29 differences between them of over 0.2 eV (0.87 on average) were 58% off, and 86% had the right sign. So rev-vdW-DF2 missed our pass mark (0.2 eV and 25%, with differences under 50% off and 85% right in sign). RPBE met it. Trends between faces are barely tested. No measured case had a halogen, a precursor or a large ligand, or was on Mo or a silicide. That check is of clean faces. Among spectators only two values were checked, water's binding among O on Ru and CO's barrier to burning among O on Rh (with 0.44 of a layer, against the measured 0.5), and the mean absolute error was 0.18 eV (20% of the mean size) in rev-vdW-DF2, 0.33 (37%) in r²SCAN+rVV10, 0.18 (21%) in optB88-vdW and 0.27 (30%) in RPBE. These are too few for a pass."], "members": [{"member": "none", "rev-vdW-DF2": -1.55, "r²SCAN+rVV10": -1.51, "optB88-vdW": -1.4, "RPBE": 0.56}, {"member": "N(CH3)2*, 5 in the cell, or 3.3 a nm²", "note": "Its own record lists doubts. ", "rev-vdW-DF2": -0.65, "r²SCAN+rVV10": -0.73, "optB88-vdW": -0.55, "RPBE": 2.21}, {"member": "I*, 8 in the cell, or 5.2 a nm²", "note": "Its own record lists doubts. ", "rev-vdW-DF2": 1.6, "r²SCAN+rVV10": 1.74, "optB88-vdW": 1.66, "RPBE": 4.32}, {"member": "CH3*, 10 in the cell, or 6.5 a nm²", "note": "Its own record lists doubts. ", "rev-vdW-DF2": 0.96, "r²SCAN+rVV10": 1.05, "optB88-vdW": 1.03, "RPBE": 4.06}, {"member": "Cl*, 12 in the cell, or 7.8 a nm²", "note": "The reactants are still whole on both sides of this saddle, so it only changes how they're bound. Its own record lists doubts. ", "r²SCAN+rVV10": 0.11, "optB88-vdW": 0.07, "RPBE": 1.65}, {"member": "H*, 15 in the cell, or 9.8 a nm²", "note": "Its own record lists doubts. ", "rev-vdW-DF2": -0.9, "r²SCAN+rVV10": -0.65, "optB88-vdW": -0.77, "RPBE": 1.31}, {"member": "Si*, 21 in the cell, or 13.7 a nm²", "note": "Its own record lists doubts. ", "rev-vdW-DF2": -0.17, "optB88-vdW": -0.28, "RPBE": 1.38}, {"member": "Nb*, 26 in the cell, or 16.9 a nm²", "note": "On the lowest proposed path DFT couldn't converge this step's saddle, so the barrier is only an estimate, which may be too high or too low. Its own record lists doubts. ", "rev-vdW-DF2": -5.31, "r²SCAN+rVV10": -5.72, "optB88-vdW": -5.11, "RPBE": -3.01}]}]}